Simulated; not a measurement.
{"subject": "A step of wet etching: the Si–Br bond of Si(SiH₃)₃–Br, attacked in water by H₃O⁺ (hydrolysis), with 3 further water molecules", "context": "The cluster is a free molecule that stands for one site of silicon after a halogen's etch, with no lattice to hold it. The etchant is met in acid baths. Clusters and etchants are crossed systematically, so this needn't be a workable etch, and one step's rate isn't a film's etch rate.", "cluster_smiles": "[SiH3][Si:1]([SiH3])([SiH3])[Br:2]", "etchant_smiles": "[OH3+:3]", "numbered_atoms": "1 is the centre, 2 leaves it, and 3 or an atom like it attacks. Protons on N, O, S and halogens are free to move, so the names are of the starting forms.", "total_charge": 1, "method": {"search": "A learned potential (OrbMol-v2), with a correction for the solvent that we fitted to DFT, searched at random for the complexes, intermediates and saddles, with protons passing directly or by way of the other molecules. It kept only paths on which the named etchant breaks the named bond, though a water may bind the centre too, and which leave the cluster's other bonds whole. So an attack by another of the molecules, on another bond or on a capping group may be faster. Most of that search ran on a quicker network that we taught to copy the potential, which then refined the lowest. All structures are closed shells, so no path by way of radicals, or of the solid's own electrons and holes, was searched.", "structures_and_vibrations": "B3LYP-D4 in PySCF, in a C-PCM continuum of water with SMD's radii (but at least 2 Å for metals), then converged the lowest candidates, followed each saddle downhill to both its ends by relaxations in short steps, and gave the vibrations, by differences of its forces. Its basis is def2-SVP on H to F, and def2-TZVP on heavier atoms without the main groups' f functions, with diffuse functions on N, chalcogens and halogens. Every structure, vibration and energy here is from DFT or beyond. ", "energies": "Final energies are single points by PySCF, in the def2-TZVPD basis with density fitting, in SMD's continuum of water at 25 °C, with SMD18's radii for Br and I and at least 2 Å for each metal. Elements past Kr have def2's scalar-relativistic core potentials, and there is no other relativity, no spin–orbit coupling and no counterpoise correction. The second continuum is C-PCM, with 1.2 times the van der Waals radii (1.32 Å for H, and at least 2.4 Å for metals) and no surface tensions. The values in a vacuum are on the same structures. There most ions with two or more negative charges don't bind their last electrons, which only the basis holds in. CCSD(T) is a composite estimate of its basis limit in a vacuum, with ωB97M-V's solvation energy added: Hartree–Fock in quadruple zeta, MP2's correlation extrapolated from triple and quadruple zeta (both by PySCF), and Psi4's DLPNO-CCSD(T) less its local MP2 in triple zeta, with its normal cut-offs, but for a tight one on pairs and looser ones on triples. The bases are jun-cc-pV(n+d)Z for H, B to F and Al to Cl, cc-pwCVnZ for the d block, and aug-cc-pwCVnZ less its highest diffuse shell for the heavier p block, with core potentials from Cu on. The d block's outer cores and the heavier p block's d shells are correlated, and other cores are frozen. On 14 small reactions of ours, the local approximation was 0.014 eV (0.6% of their mean size) from canonical CCSD(T) on average, and at most 0.04 eV (3%), and bound every complex a little too weakly.", "charges_and_bond_orders": "Charges, Wiberg's bond orders (both in intrinsic atomic orbitals) and frontier levels are ωB97M-V's in SMD. Atoms are numbered by their lines in that point's own structure, and angles are in degrees.", "free_energies": "A free energy adds to each method's energy the zero-point and thermal terms of a rigid rotor and harmonic oscillator, with Grimme's free-rotor entropy for soft modes, at 1 mol/L. Each state is the lowest arrangement that was found for it, with no symmetry number or entropy of conformers, so values are for one bond. Changes of conformer and of hydrogen bonds, the moves of protons away from an intermediate's centre or within the reactants' and products' complexes, and a metal's uptake of water are all taken to be fast.", "barriers_and_rates": "The barrier is the largest rise in free energy along the path, from the separate reactants, their complex, or any intermediate that is reached before that rise's top. B3LYP-D4, with estimated thermal terms, judges which minima off the path are so reached. But where such a minimum seemed deep enough to raise the barrier, and its way in lay within about 30 kJ/mol of that top, ωB97M-V at 25 °C settles it for all methods. Every method's barrier is along the path that is lowest by ωB97M-V, which needn't be its own lowest. Rates are Eyring's, with no tunnelling or recrossing. The continuum is that of pure water at 25 °C at every temperature, which is a rough stand-in for a hot or concentrated bath, and its own entropy is counted in the energy. Bringing molecules together costs a gas's entropy here, so a barrier from the separate reactants probably grows too fast with temperature, by roughly 15 kJ/mol in 100 K, and these rates give no reliable activation energy."}, "known_errors": "These calculations missed their check against measurements, in every method. On 31 measured rates of molecules in water, ωB97M-V's barriers are 13 kJ/mol (17%) off on average, which is over a hundredfold in rate. It orders 49 of 53 clearly different pairs of molecules' rates rightly, but its differences are about as far off as the measured ones are large. Against 19 etch rates of Si, Ge and their compounds, each taken as one site's barrier, it's 27 kJ/mol (30%) off, and orders only 16 of 21 clear pairs rightly, so it doesn't predict selectivities. Its 22 activation energies are 30 kJ/mol (51%) too low on average. No molecule tested an oxidation, fluoride's attack on Si, or any bond of Si or Ge but Si–O, and nothing tested HfO₂, ZrO₂, a low-k film or any III–V compound but AlN. H₃O⁺ has to stay beside the bond, and one of its own few waters attacks, so its barrier is probably higher than in a bath. Water's own path also runs in such a bath, so a barrier above water's doesn't mean that this etchant slows the step. In our own tests, three new searches in place of the one, with an earlier and less thorough way of following them up, moved 102 barriers by 4 kJ/mol (6%) on average, 13 of them by over 10, and by at most 26. Converging and vibrating the structures again in a triple-zeta basis on every atom moved 21 smaller cases' barriers by 1.2 kJ/mol (1.4%) on average, and by at most 4. The forces leave out the grid's response. Adding it, on a finer grid, moved 34 structures' free energies by 0.3 kJ/mol on average (0.4% of a typical barrier), and by at most 3.", "separate_reactants": {"about": "The zero of every level is the cluster alone at 1 mol/L, and the etchant together with its waters at 1 mol/L, each in the continuum.", "cluster": {"centre": "Si2", "centre's_charge": 0.14, "centre's_neighbours": [{"atoms": "Si2–Br5", "group": "Br, which leaves", "length_ang": 2.303, "bond_order": 0.86, "charge": -0.32, "hydrogen_bonds_accepted": 0}, {"atoms": "Si2–Si1", "group": "SiH₃", "length_ang": 2.346, "bond_order": 0.97, "charge": 0.42, "angle_from_the_leaving_atom": 106}, {"atoms": "Si2–Si3", "group": "SiH₃", "length_ang": 2.346, "bond_order": 0.97, "charge": 0.42, "angle_from_the_leaving_atom": 106}, {"atoms": "Si2–Si4", "group": "SiH₃", "length_ang": 2.346, "bond_order": 0.97, "charge": 0.42, "angle_from_the_leaving_atom": 106}], "highest_filled_eV": -9.547, "lowest_empty_eV": 0.407}, "etchant_with_its_waters": {"molecules": "H₃O⁺ + 3 H₂O", "highest_filled_eV": -12.24, "imaginary_modes_counted_as_real_per_cm": ["30i"]}}, "mechanism": "associative: the centre takes a new group, and the bond breaks afterwards", "lowest_path_found": [{"point": "the reactants' complex", "molecules": "Si₄H₉Br + H₃O⁺ + 3 H₂O", "free_energy_at_25_C_kJ_per_mol": {"ωB97M-V": 32.2, "PBE0-D3(BJ)": 32.1, "r²SCAN-D4": 34.1, "LC-ωPBE-D3(BJ)": 30.6, "CCSD(T)": 37.3, "ωB97M-V in C-PCM": 38.1}, "energy_without_thermal_terms_by_ωB97M-V_kJ_per_mol": -20.4, "centre": "Si2", "centre's_charge": 0.14, "centre's_neighbours": [{"atoms": "Si2–Br5", "group": "Br, which leaves", "length_ang": 2.33, "bond_order": 0.82, "charge": -0.34, "hydrogen_bonds_accepted": 0}, {"atoms": "Si2–Si1", "group": "SiH₃", "length_ang": 2.348, "bond_order": 0.97, "charge": 0.42, "angle_from_the_leaving_atom": 101}, {"atoms": "Si2–Si3", "group": "SiH₃", "length_ang": 2.349, "bond_order": 0.97, "charge": 0.42, "angle_from_the_leaving_atom": 101}, {"atoms": "Si2–Si4", "group": "SiH₃", "length_ang": 2.349, "bond_order": 0.97, "charge": 0.43, "angle_from_the_leaving_atom": 101}], "imaginary_modes_counted_as_real_per_cm": ["121i", "49i"]}, {"point": "held point 1", "what": "No lower saddle was found for this part, in which Si2–O8 forms. In its place this is the structure relaxed with Si2–O8 held apart, from which DFT falls to the bonded side when it's let go.", "force_left_on_that_bond_eV_per_ang": 0.03, "free_energy_at_25_C_kJ_per_mol": {"ωB97M-V": 61.0, "PBE0-D3(BJ)": 63.6, "r²SCAN-D4": 63.5, "LC-ωPBE-D3(BJ)": 62.1, "CCSD(T)": 66.9, "ωB97M-V in C-PCM": 74.5}, "energy_without_thermal_terms_by_ωB97M-V_kJ_per_mol": -3.7, "centre": "Si2", "centre's_charge": 0.13, "centre's_neighbours": [{"atoms": "Si2–Br5", "group": "Br, which leaves", "length_ang": 2.341, "bond_order": 0.81, "charge": -0.33, "hydrogen_bonds_accepted": 1}, {"atoms": "Si2–Si1", "group": "SiH₃", "length_ang": 2.349, "bond_order": 0.97, "charge": 0.43, "angle_from_the_leaving_atom": 103}, {"atoms": "Si2–Si3", "group": "SiH₃", "length_ang": 2.35, "bond_order": 0.98, "charge": 0.43, "angle_from_the_leaving_atom": 101}, {"atoms": "Si2–Si4", "group": "SiH₃", "length_ang": 2.349, "bond_order": 0.98, "charge": 0.43, "angle_from_the_leaving_atom": 100}, {"atoms": "Si2–O8", "group": "OH₂", "length_ang": 3.369, "bond_order": 0, "charge": -0.81, "hydrogen_bonds_accepted": 0, "angle_from_the_leaving_atom": 173}]}, {"point": "intermediate 1", "what": "an adduct", "molecules": "Si₄H₁₁OBr + H₃O⁺ + 2 H₂O", "free_energy_at_25_C_kJ_per_mol": {"PBE0-D3(BJ)": 62.8, "r²SCAN-D4": 63.1, "CCSD(T)": 70.0, "ωB97M-V in C-PCM": 72.8}, "energy_without_thermal_terms_by_ωB97M-V_kJ_per_mol": -20.7, "centre": "Si2", "centre's_charge": 0.28, "centre's_neighbours": [{"atoms": "Si2–Br5", "group": "Br, which leaves", "length_ang": 2.715, "bond_order": 0.37, "charge": -0.62, "hydrogen_bonds_accepted": 0}, {"atoms": "Si2–Si1", "group": "SiH₃", "length_ang": 2.342, "bond_order": 0.98, "charge": 0.41, "angle_from_the_leaving_atom": 85}, {"atoms": "Si2–Si3", "group": "SiH₃", "length_ang": 2.339, "bond_order": 0.98, "charge": 0.43, "angle_from_the_leaving_atom": 85}, {"atoms": "Si2–Si4", "group": "SiH₃", "length_ang": 2.34, "bond_order": 0.98, "charge": 0.43, "angle_from_the_leaving_atom": 85}, {"atoms": "Si2–O9", "group": "OH₂", "length_ang": 1.952, "bond_order": 0.38, "charge": -0.7, "hydrogen_bonds_accepted": 0, "angle_from_the_leaving_atom": 178}]}, {"point": "held point 2", "what": "No clearly lower saddle was found for this part, in which Si2–Br5 breaks, while H20 moves from O7 to O6. So B3LYP-D4 held that bond at a series of lengths, and relaxed each structure from its neighbour, starting from an arrangement that the learned potential had searched for. This is that scan's highest point.", "scan's_lengths_ang": [2.71, 2.83, 2.99, 3.15, 3.31, 3.47, 3.63, 3.79, 3.96], "scan's_B3LYP-D4_energies_above_a_minimum_with_the_bond_whole_kJ_per_mol": [8.7, 10.3, 14.1, 18.9, 24.2, 29.5, 32.6, 35.5, 35.4], "free_energy_at_25_C_kJ_per_mol": {"ωB97M-V": 83.5, "PBE0-D3(BJ)": 87.2, "r²SCAN-D4": 83.9, "LC-ωPBE-D3(BJ)": 87.3, "CCSD(T)": 101.4, "ωB97M-V in C-PCM": 94.0}, "energy_without_thermal_terms_by_ωB97M-V_kJ_per_mol": 18.1, "centre": "Si2", "centre's_charge": 0.37, "centre's_neighbours": [{"atoms": "Si2–Br5", "group": "Br, which leaves", "length_ang": 3.794, "bond_order": 0.04, "charge": -0.79, "hydrogen_bonds_accepted": 1}, {"atoms": "Si2–Si1", "group": "SiH₃", "length_ang": 2.353, "bond_order": 0.98, "charge": 0.42, "angle_from_the_leaving_atom": 105}, {"atoms": "Si2–Si3", "group": "SiH₃", "length_ang": 2.353, "bond_order": 0.98, "charge": 0.42, "angle_from_the_leaving_atom": 68}, {"atoms": "Si2–Si4", "group": "SiH₃", "length_ang": 2.352, "bond_order": 0.97, "charge": 0.41, "angle_from_the_leaving_atom": 68}, {"atoms": "Si2–O9", "group": "OH₂", "length_ang": 1.811, "bond_order": 0.55, "charge": -0.68, "hydrogen_bonds_accepted": 0, "angle_from_the_leaving_atom": 152}]}, {"point": "the products' complex", "molecules": "Si₄H₁₀O + Br⁻ + 2 H₃O⁺ + H₂O", "energy_without_thermal_terms_by_ωB97M-V_kJ_per_mol": -9.3, "centre": "Si2", "centre's_charge": 0.46, "centre's_neighbours": [{"atoms": "Si2–Br5", "group": "Br, which leaves", "length_ang": 4.154, "bond_order": 0, "charge": -0.72, "hydrogen_bonds_accepted": 2}, {"atoms": "Si2–Si1", "group": "SiH₃", "length_ang": 2.352, "bond_order": 0.97, "charge": 0.39}, {"atoms": "Si2–Si3", "group": "SiH₃", "length_ang": 2.349, "bond_order": 0.98, "charge": 0.4}, {"atoms": "Si2–Si4", "group": "SiH₃", "length_ang": 2.354, "bond_order": 0.96, "charge": 0.36}, {"atoms": "Si2–O6", "group": "OH", "length_ang": 1.703, "bond_order": 0.69, "charge": -0.83, "hydrogen_bonds_accepted": 1}]}], "barrier": {"range_over_the_methods_kJ_per_mol": 17.9, "that_range_as_percent_of_ωB97M-V's_barrier": 21, "by_ωB97M-V_it_runs": "from the separate reactants to held point 2", "its_parts_by_ωB97M-V_kJ_per_mol": {"energy_in_a_vacuum": 157.4, "the_continuum": -139.4, "zero_point_energy": 5.4, "thermal_enthalpy": -5.2, "minus_T_times_entropy": 65.2}, "the_same_rise_by_the_structures'_B3LYP-D4_kJ_per_mol": 90.0}, "rates": [{"celsius": 25, "barrier_by_ωB97M-V_kJ_per_mol": 83.5, "log10_of_the_rate_per_second_with_1_mol_per_L_of_etchant": {"ωB97M-V": -1.8, "PBE0-D3(BJ)": -2.5, "r²SCAN-D4": -1.9, "LC-ωPBE-D3(BJ)": -2.5, "CCSD(T)": -5.0, "ωB97M-V in C-PCM": -3.7}, "log10_of_the_dilute_rate_constant_from_the_separate_reactants_by_ωB97M-V_L_per_mol_s": -1.8}, {"celsius": 80, "barrier_by_ωB97M-V_kJ_per_mol": 95.2, "log10_of_the_rate_per_second_with_1_mol_per_L_of_etchant": {"ωB97M-V": -1.2, "PBE0-D3(BJ)": -1.8, "r²SCAN-D4": -1.3, "LC-ωPBE-D3(BJ)": -1.8, "CCSD(T)": -3.9, "ωB97M-V in C-PCM": -2.8}}, {"celsius": 160, "barrier_by_ωB97M-V_kJ_per_mol": 112.1, "log10_of_the_rate_per_second_with_1_mol_per_L_of_etchant": {"ωB97M-V": -0.6, "PBE0-D3(BJ)": -1.0, "r²SCAN-D4": -0.6, "LC-ωPBE-D3(BJ)": -1.0, "CCSD(T)": -2.7, "ωB97M-V in C-PCM": -1.8}}], "net_reaction": {"about": "That bond's reaction with the neutral reagent, between separate molecules in the continuum with no explicit water, each at 1 mol/L but for water, which is pure. Against eight measured equilibria, ωB97M-V's net reactions are 28 kJ/mol (109%) too favourable for the four in which HF replaces a borate's OH, and 6 (47%) off on average for the rest.", "smiles": "O + [SiH3][Si]([SiH3])([SiH3])Br >> Br + O[Si]([SiH3])([SiH3])[SiH3]", "free_energy_at_25_C_kJ_per_mol": {"ωB97M-V": 26.5, "PBE0-D3(BJ)": 33.8, "r²SCAN-D4": 24.9, "LC-ωPBE-D3(BJ)": 29.1, "CCSD(T)": 30.1, "ωB97M-V in C-PCM": 20.0}, "energy_without_thermal_terms_by_ωB97M-V_kJ_per_mol": 43.5}, "other_saddles_or_held_points": {"about": "These are the structures' own B3LYP-D4 energies, with no thermal terms, above the reactants' complex. None is on the paths above.", "list": [{"between": ["the reactants' complex", "the products' complex"], "is_a_saddle": true, "energy_kJ_per_mol": 47.7, "changing_bonds_ang": ["Si–Br 3.12", "Si–O 1.89"]}]}, "starts_in_the_search": 11810, "doubts": ["Some of these results are doubtful; see the notes after them."], "series": ["Si–Br, with H or SiH₃ on the centre, in which what changes is the number of SiH₃ groups on the centre", "Si(SiH₃)₃–Br with each etchant"], "structures_ang": {"the separate cluster": ["Si 1.921 -0.595 1.038", "Si -0.146 0.277 0.353", "Si -1.798 -1.371 0.111", "Si 0.032 1.670 -1.526", "Br -0.856 1.632 2.076", "H 1.742 -1.371 2.292", "H 2.877 0.517 1.278", "H 2.455 -1.486 -0.024", "H -1.923 -2.139 1.376", "H -3.098 -0.729 -0.208", "H -1.415 -2.291 -0.992", "H 0.496 0.867 -2.688", "H -1.294 2.265 -1.833", "H 1.008 2.754 -1.251"], "the reactants' complex": ["Si 0.454 2.140 -1.606", "Si 1.676 0.282 -0.851", "Si 2.295 0.300 1.414", "Si 1.054 -1.801 -1.740", "Br 3.732 0.629 -1.892", "O -1.536 1.856 2.028", "O -2.822 -0.424 -1.318", "O -1.075 -0.187 0.545", "O -0.873 -2.334 1.936", "H 1.200 3.368 -1.228", "H 0.358 2.069 -3.087", "H -0.910 2.199 -1.029", "H 2.869 1.633 1.731", "H 1.156 0.028 2.323", "H 3.341 -0.736 1.617", "H -0.273 -2.255 -1.262", "H 1.030 -1.685 -3.221", "H 2.083 -2.800 -1.352", "H -1.492 1.651 2.976", "H -0.849 2.527 1.885", "H -1.272 0.611 1.155", "H -2.411 -0.250 -2.181", "H -3.543 0.223 -1.250", "H -1.023 -1.049 1.093", "H -1.796 -0.269 -0.177", "H -1.412 -3.065 1.591", "H 0.041 -2.660 1.902"], "held point 1": ["Si 2.104 -2.736 1.405", "Si 1.148 -0.689 0.764", "Si 1.411 -0.216 -1.523", "Si -0.836 -0.164 1.907", "Br 2.600 0.883 1.714", "O -2.005 0.118 -1.381", "O -1.575 2.611 -0.888", "O -1.181 -2.647 -0.682", "O 0.650 3.362 0.016", "H 2.143 -2.809 2.888", "H 3.491 -2.805 0.876", "H 1.317 -3.877 0.874", "H 2.870 -0.278 -1.799", "H 0.923 1.150 -1.824", "H 0.715 -1.201 -2.384", "H -0.548 -0.349 3.354", "H -1.975 -1.031 1.524", "H -1.182 1.258 1.668", "H -2.924 -0.018 -1.095", "H -1.684 1.603 -1.065", "H -2.035 0.038 -2.349", "H -0.639 2.857 -0.483", "H -2.258 2.868 -0.241", "H -1.484 -1.765 -0.968", "H -0.725 -3.008 -1.456", "H 1.161 2.721 0.543", "H 0.515 4.124 0.604"], "intermediate 1": ["Si -0.615 -2.059 0.848", "Si -0.290 0.166 1.501", "Si -2.153 1.562 1.734", "Si 1.732 0.759 2.517", "Br -0.972 -0.726 3.972", "O -1.463 0.373 -2.288", "O 0.539 -0.880 -3.292", "O 2.263 -0.352 -1.465", "O 0.210 0.873 -0.248", "H -0.355 -2.228 -0.610", "H -2.014 -2.481 1.114", "H 0.311 -2.958 1.583", "H -1.968 2.472 2.893", "H -3.381 0.754 1.937", "H -2.349 2.399 0.516", "H 2.667 1.369 1.529", "H 1.492 1.751 3.595", "H 2.391 -0.440 3.092", "H -0.477 0.786 -0.966", "H -1.816 1.118 -2.803", "H -2.227 -0.187 -2.067", "H 0.799 -0.514 -4.158", "H -0.302 -0.385 -2.965", "H 1.291 -0.692 -2.617", "H 3.049 0.161 -1.721", "H 2.596 -1.133 -0.990", "H 1.044 0.494 -0.641"], "held point 2": ["Si 0.108 -3.344 -1.573", "Si 0.154 -1.223 -0.555", "Si -1.354 -1.134 1.248", "Si 0.433 0.480 -2.153", "Br -3.138 0.382 -1.547", "O -1.993 2.693 0.363", "O 0.347 2.819 0.991", "O 1.841 0.748 1.912", "O 1.722 -1.219 0.350", "H 0.092 -4.410 -0.540", "H 1.299 -3.515 -2.445", "H -1.126 -3.421 -2.393", "H -1.715 0.240 1.655", "H -0.631 -1.784 2.379", "H -2.553 -1.943 0.937", "H -0.226 0.109 -3.426", "H 0.000 1.816 -1.692", "H 1.906 0.523 -2.390", "H 2.564 -1.414 -0.105", "H -0.736 2.679 0.690", "H -2.301 1.946 -0.227", "H 0.848 3.139 0.220", "H -2.538 2.639 1.166", "H 0.802 1.992 1.311", "H 2.731 1.137 1.982", "H 1.597 0.492 2.820", "H 1.868 -0.430 1.022"], "the products' complex": ["Si -0.501 0.565 3.531", "Si 0.084 0.835 1.269", "Si 0.741 3.044 0.818", "Si 1.813 -0.644 0.665", "Br -2.572 -2.290 0.609", "O -1.279 0.584 0.278", "O -0.454 -3.087 -1.494", "O -1.238 0.952 -2.195", "O 0.202 -1.078 -2.963", "H 0.647 1.012 4.364", "H -1.690 1.395 3.860", "H -0.799 -0.855 3.849", "H 0.952 3.216 -0.644", "H 2.013 3.332 1.529", "H -0.297 4.010 1.266", "H 3.007 -0.366 1.507", "H 1.406 -2.060 0.861", "H 2.181 -0.454 -0.764", "H -1.757 -0.284 0.396", "H -0.183 -2.277 -2.071", "H -1.267 0.844 -1.146", "H 0.343 -3.412 -1.032", "H -1.138 -2.799 -0.782", "H -0.796 1.796 -2.406", "H -0.660 0.196 -2.553", "H 1.148 -0.877 -2.846", "H 0.094 -1.299 -3.906"]}, "notes_on_the_results": {"doubts": ["For the reactants' complex: a further imaginary mode of 121i cm⁻¹ remained, though it was pushed along that mode and relaxed again.", "The highest point of the climb is held point 2, and no saddle, so the barrier is only a rough one."]}, "run_times": ["search by a learned potential (OrbMol-v2) plus a model of solvation (27 atoms): 817 s on 32 vCPUs (AMD EPYC).", "convergence of saddles, with the descents to their ends, by B3LYP-D4 in C-PCM water, in PySCF, 6 runs (27 atoms): 282 to 2,557 s each on 8 vCPUs (AMD EPYC).", "relaxation of the lowest candidates by B3LYP-D4 in C-PCM water, in PySCF, 6 runs (14 to 27 atoms): 30 to 739 s each on 8 vCPUs (AMD EPYC, Intel Xeon).", "vibrations by B3LYP-D4 in C-PCM water, in PySCF, 6 runs (27 atoms): 479 to 528 s each on 32 vCPUs (AMD EPYC, Intel Xeon).", "def2-TZVPD single points in PySCF, in four functionals in SMD water, and in ωB97M-V also in C-PCM and a vacuum, 14 runs (2 to 27 atoms): 16 to 956 s each on 4 vCPUs (AMD EPYC, Intel Xeon).", "search by a learned potential (OrbMol-v2) plus a model of solvation, 5 runs (13 to 27 atoms): 21 to 836 s each on 16 vCPUs (AMD EPYC, Intel Xeon).", "relaxed scan of a bond by B3LYP-D4 in C-PCM water, in PySCF (27 atoms): 577 s on 8 vCPUs (Intel Xeon).", "vibrations by B3LYP-D4 in C-PCM water, in PySCF, 2 runs (14 to 15 atoms): 125 to 174 s each on 16 vCPUs (AMD EPYC, Intel Xeon).", "relaxation of the lowest candidates by B3LYP-D4 in C-PCM water, in PySCF, 4 runs (2 to 15 atoms): 16 to 107 s each on 4 vCPUs (AMD EPYC).", "vibrations by B3LYP-D4 in C-PCM water, in PySCF, 3 runs (2 to 13 atoms): 7 to 149 s each on 4 vCPUs (AMD EPYC, Intel Xeon).", "search by a learned potential (OrbMol-v2) plus a model of solvation, 2 runs (2 to 3 atoms): 10 to 18 s each on 4 vCPUs (AMD EPYC)."]}